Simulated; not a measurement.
{"material": "amorphous La₀.₉Ca₀.₁O₁.₄₅ on Si", "family": "amorphous insulators on silicon, germanium and other cubic channels", "design": {"channel": "Si", "host": "La", "guest": "Ca", "share": 0.1, "nitrogen": 0}, "what": "one periodic stack of amorphous La₀.₉Ca₀.₁O₁.₄₅ and Si(001), with two interfaces", "formula": "Ca4La36O74Si88", "method": "A stack is periodic, with two abrupt interfaces on Si(001), and has no native oxide, interlayer, hydrogen or fixed charge. The insulator has just enough extra anions to take the electrons of the faces' cut bonds. The insulator was melted and quenched between the faces by the learned potential PET-MAD, with every mass set to 25 u, under restraints that keep the channel whole, its back bonds free of anions, the anions apart and the film unpolarised. Then r²SCAN relaxed it for up to about eight steps at one k-point, with the channel's inner planes held, and lined up the two sides by the potentials at their atoms. The insulator's edges are medians over 6 cells of the glass alone, which PET-MAD quenched and r²SCAN relaxed. They are from PBE0 with 1/ε∞ of exact exchange, in one snapshot of PET-MAD's zero-point and 300 K vibrations. The channel's edges are HSE06's at r²SCAN's lattice, with the valence edge raised as spin–orbit coupling raises r²SCAN's. The code is our DFT code, but for the channel's lattice and spin–orbit shift and the glass's ε∞, which are VASP's.", "check_against_measurements": {"summary": "This method failed its check, against internal photoemission from one group on 12 channels and photoemission from seven groups on silicon. Between channels, a change in the insulator's conduction edge over the channel's valence edge was 0.68 eV off (root mean square), where 0.5 was allowed and predicting no change gives 0.70. A change of insulator was 0.69 eV off for electrons, against 0.64, and 0.87 for holes, against 0.92. Without silica, both were about twice as far off as predicting no change. Against internal photoemission, the conduction edges of insulators other than silica lay 0.5 eV too low on silicon, on average, and 0.5 eV too high on germanium. Barriers for holes were 0.7 eV too high on average, and Al₂O₃'s and HfO₂'s on silicon 0.9 to 2.3 eV too high. Nine of the alloy channels weren't compared, SiGe among them. The channel's gap, which the barrier for electrons subtracts, is unchecked, as are the density, the permittivity and the bonds.", "properties": {}}, "caveats": ["The potential feels no long-range field, and it sets where the ions near the interface end up, and so the interface's dipole. Melting eight pairs again in r²SCAN moved their mean barriers by up to 0.7 eV, and the standard errors leave that out.", "A stack has a gap if r²SCAN gives it over 0.3 eV at its one k-point. The others are averaged in, and the mean is unsound if they are the majority.", "By our own rule, a cell is partly crystallised if its cations' strongest Bragg peak is over half a perfect crystal's. Glassy ones have 0.15 to 0.4 of it, and some lie between.", "The hybrid's gaps of these glasses can miss those of real films by about 2 eV either way. Silica's is 9.9 eV against a measured 8.9 (Afanas'ev and Stesmans, 2000)."], "against_photoemission": "This very pair wasn't compared. In the check's AlLaO₃ on Si, the insulator's conduction edge over the channel's valence edge is within 0.1 eV of one group's measured value, and the barrier for holes is 0.36 eV above what follows from that group's gap of the insulator. In the check's LaLuO₃ on Si, the insulator's conduction edge over the channel's valence edge is 0.12 eV below one group's measured value, and the barrier for holes is 0.21 eV above what follows from that group's gap of the insulator. In the check's LaScO₃ on Si, the insulator's conduction edge over the channel's valence edge is 0.18 eV below one group's measured value, and the barrier for holes is within 0.1 eV of what follows from that group's gap of the insulator. This design may miss by another amount.", "this_stack": {"electron_barrier_ev": 1.618, "hole_barrier_ev": 2.024, "r2scan_gap_at_one_k_point_ev": 1.139}, "mean_of_all_stacks": {"electron_barrier_ev": 1.437, "hole_barrier_ev": 2.209, "percent_with_a_gap": 100.0}, "partly_crystallised": false, "strongest_bragg_peak_of_the_cations": 0.338, "mean_atom_of_the_channel_faces": {"bonds_to_insulator_anions": 2.0, "bonds_to_insulator_cations": 0.0, "bonds_along_the_face": 0.0, "share_with_under_four_bonds": 0.0}, "largest_force_left_ev_angstrom": 0.141, "quench_ps": 13.8, "structure_from_learned_potential": {"lattice_angstrom": [[10.88, 0.0, 0.0], [0.0, 10.88, 0.0], [0.0, 0.0, 31.623]], "sites_fractional": [["Si", 0.0219, 0.0211, 0.4304], ["Si", 0.2353, 0.2205, 0.4324], ["Si", 0.9787, 0.4766, 0.428], ["Si", 0.2665, 0.7675, 0.4311], ["Si", 0.4725, 0.9761, 0.4278], ["Si", 0.7762, 0.2647, 0.431], ["Si", 0.5254, 0.5146, 0.4307], ["Si", 0.7397, 0.7234, 0.4286], ["Si", 0.129, 0.3686, 0.3896], ["Si", 0.3685, 0.1175, 0.3855], ["Si", 0.126, 0.875, 0.3881], ["Si", 0.3753, 0.6212, 0.3897], ["Si", 0.6285, 0.3692, 0.3887], ["Si", 0.8803, 0.1255, 0.3869], ["Si", 0.6279, 0.8728, 0.3887], ["Si", 0.8759, 0.6184, 0.3847], ["Si", 0.0029, 0.2512, 0.3439], ["Si", 0.246, 0.9963, 0.3425], ["Si", 0.0007, 0.7503, 0.3446], ["Si", 0.2496, 0.4984, 0.3459], ["Si", 0.4988, 0.2477, 0.3454], ["Si", 0.7507, 0.0003, 0.3451], ["Si", 0.4995, 0.7481, 0.3451], ["Si", 0.7464, 0.496, 0.3432], ["Si", 0.125, 0.125, 0.301], ["Si", 0.375, 0.375, 0.301], ["Si", 0.125, 0.625, 0.301], ["Si", 0.375, 0.875, 0.301], ["Si", 0.625, 0.125, 0.301], ["Si", 0.875, 0.375, 0.301], ["Si", 0.625, 0.625, 0.301], ["Si", 0.875, 0.875, 0.301], ["Si", 0.0, 0.0, 0.258], ["Si", 0.25, 0.25, 0.258], ["Si", 0.0, 0.5, 0.258], ["Si", 0.25, 0.75, 0.258], ["Si", 0.5, 0.0, 0.258], ["Si", 0.75, 0.25, 0.258], ["Si", 0.5, 0.5, 0.258], ["Si", 0.75, 0.75, 0.258], ["Si", 0.125, 0.375, 0.215], ["Si", 0.375, 0.125, 0.215], ["Si", 0.125, 0.875, 0.215], ["Si", 0.375, 0.625, 0.215], ["Si", 0.625, 0.375, 0.215], ["Si", 0.875, 0.125, 0.215], ["Si", 0.625, 0.875, 0.215], ["Si", 0.875, 0.625, 0.215], ["Si", 0.0, 0.25, 0.172], ["Si", 0.25, 0.0, 0.172], ["Si", 0.0, 0.75, 0.172], ["Si", 0.25, 0.5, 0.172], ["Si", 0.5, 0.25, 0.172], ["Si", 0.75, 0.0, 0.172], ["Si", 0.5, 0.75, 0.172], ["Si", 0.75, 0.5, 0.172], ["Si", 0.125, 0.125, 0.129], ["Si", 0.375, 0.375, 0.129], ["Si", 0.125, 0.625, 0.129], ["Si", 0.375, 0.875, 0.129], ["Si", 0.625, 0.125, 0.129], ["Si", 0.875, 0.375, 0.129], ["Si", 0.625, 0.625, 0.129], ["Si", 0.875, 0.875, 0.129], ["Si", 0.9991, 0.0008, 0.0858], ["Si", 0.2497, 0.2524, 0.0865], ["Si", 0.9991, 0.5025, 0.0851], ["Si", 0.248, 0.7507, 0.0845], ["Si", 0.4988, 0.0024, 0.0851], ["Si", 0.747, 0.2515, 0.0848], ["Si", 0.4974, 0.5006, 0.086], ["Si", 0.7493, 0.7506, 0.0873], ["Si", 0.1283, 0.3796, 0.043], ["Si", 0.3767, 0.1334, 0.0422], ["Si", 0.1221, 0.8768, 0.0409], ["Si", 0.3715, 0.6222, 0.0419], ["Si", 0.6183, 0.3756, 0.0414], ["Si", 0.8728, 0.1251, 0.0425], ["Si", 0.6245, 0.8724, 0.0443], ["Si", 0.8736, 0.6311, 0.0429], ["Si", 0.0207, 0.2355, 0.0031], ["Si", 0.2338, 0.026, 0.0019], ["Si", 0.9707, 0.7768, 0.998], ["Si", 0.2623, 0.4859, 0.9964], ["Si", 0.4707, 0.2785, 0.9957], ["Si", 0.7603, 0.9816, 0.0013], ["Si", 0.518, 0.7294, 0.002], ["Si", 0.7292, 0.5221, 0.0026], ["O", 0.9619, 0.967, 0.4735], ["O", 0.562, 0.8439, 0.5285], ["O", 0.2062, 0.7629, 0.7949], ["O", 0.0241, 0.5382, 0.4717], ["O", 0.4422, 0.9297, 0.7877], ["O", 0.8427, 0.6327, 0.887], ["La", 0.409, 0.1126, 0.5315], ["La", 0.8855, 0.8519, 0.8948], ["O", 0.8663, 0.8824, 0.9826], ["La", 0.0493, 0.0733, 0.541], ["O", 0.2486, 0.9726, 0.5462], ["O", 0.6557, 0.8461, 0.8921], ["La", 0.2415, 0.945, 0.8247], ["O", 0.9796, 0.3871, 0.6354], ["O", 0.9765, 0.2868, 0.957], ["O", 0.687, 0.0424, 0.9625], ["O", 0.1163, 0.5666, 0.7082], ["La", 0.0925, 0.1192, 0.908], ["O", 0.048, 0.5897, 0.5577], ["La", 0.4442, 0.3281, 0.8806], ["La", 0.722, 0.9817, 0.4949], ["O", 0.9074, 0.1935, 0.705], ["O", 0.3079, 0.2618, 0.4743], ["Ca", 0.8018, 0.4832, 0.8365], ["La", 0.4385, 0.8525, 0.7199], ["La", 0.0035, 0.7406, 0.5087], ["O", 0.4491, 0.3118, 0.5546], ["La", 0.1093, 0.5831, 0.6317], ["O", 0.7892, 0.7576, 0.4763], ["O", 0.3641, 0.8277, 0.8748], ["La", 0.6667, 0.2913, 0.5441], ["O", 0.1983, 0.5466, 0.9555], ["O", 0.2884, 0.9822, 0.9565], ["O", 0.4649, 0.3097, 0.7235], ["O", 0.1428, 0.7874, 0.6239], ["O", 0.1231, 0.3232, 0.7445], ["O", 0.8411, 0.9236, 0.8296], ["O", 0.9225, 0.8896, 0.5553], ["O", 0.0167, 0.7235, 0.9529], ["La", 0.6342, 0.8712, 0.8162], ["La", 0.7714, 0.5251, 0.624], ["La", 0.9547, 0.4113, 0.7166], ["O", 0.7695, 0.4855, 0.547], ["O", 0.3662, 0.382, 0.9823], ["O", 0.0562, 0.1155, 0.8322], ["La", 0.2453, 0.7743, 0.9303], ["O", 0.6389, 0.0796, 0.5498], ["Ca", 0.1711, 0.2838, 0.6218], ["O", 0.0585, 0.0763, 0.6153], ["O", 0.8869, 0.217, 0.5544], ["O", 0.5371, 0.0537, 0.7047], ["O", 0.6887, 0.0794, 0.7823], ["O", 0.5215, 0.2312, 0.9501], ["La", 0.9743, 0.4058, 0.5322], ["La", 0.2643, 0.9617, 0.63], ["O", 0.4397, 0.8154, 0.6419], ["La", 0.6146, 0.639, 0.9033], ["La", 0.1281, 0.1024, 0.7205], ["O", 0.437, 0.5432, 0.8871], ["La", 0.6202, 0.6393, 0.5242], ["O", 0.125, 0.1229, 0.4487], ["O", 0.6048, 0.6468, 0.8225], ["O", 0.4952, 0.4763, 0.4791], ["O", 0.2118, 0.7272, 0.477], ["O", 0.9705, 0.9203, 0.7084], ["O", 0.6837, 0.3055, 0.6197], ["Ca", 0.3527, 0.8019, 0.524], ["O", 0.7837, 0.4667, 0.9588], ["La", 0.3017, 0.4481, 0.7252], ["O", 0.6599, 0.8077, 0.7416], ["La", 0.8476, 0.1339, 0.8279], ["O", 0.4419, 0.0609, 0.6042], ["O", 0.2394, 0.9154, 0.706], ["O", 0.879, 0.371, 0.446], ["La", 0.7508, 0.2479, 0.9345], ["O", 0.4221, 0.6288, 0.7431], ["O", 0.7305, 0.2024, 0.4744], ["La", 0.3168, 0.437, 0.5213], ["O", 0.9797, 0.3935, 0.8623], ["O", 0.2687, 0.1653, 0.6676], ["O", 0.7644, 0.9923, 0.6435], ["O", 0.2963, 0.4554, 0.6448], ["O", 0.6287, 0.6251, 0.4405], ["La", 0.9843, 0.5038, 0.9241], ["O", 0.6803, 0.3483, 0.8762], ["La", 0.4882, 0.2159, 0.6592], ["La", 0.5044, 0.9887, 0.9175], ["O", 0.8717, 0.1018, 0.8988], ["O", 0.1229, 0.1267, 0.9891], ["O", 0.1554, 0.2974, 0.5507], ["O", 0.6259, 0.6269, 0.9867], ["O", 0.5033, 0.1121, 0.8608], ["La", 0.7679, 0.9942, 0.7195], ["O", 0.6445, 0.683, 0.5955], ["O", 0.2649, 0.1253, 0.7796], ["O", 0.4664, 0.777, 0.9569], ["O", 0.9107, 0.6586, 0.6513], ["O", 0.4094, 0.6161, 0.5531], ["La", 0.3762, 0.6339, 0.8207], ["O", 0.812, 0.4755, 0.7655], ["O", 0.6126, 0.5434, 0.6723], ["O", 0.3761, 0.8678, 0.4463], ["O", 0.3387, 0.4204, 0.8094], ["Ca", 0.1056, 0.7679, 0.7314], ["La", 0.6018, 0.9125, 0.6016], ["La", 0.6406, 0.592, 0.7432], ["O", 0.1077, 0.905, 0.8928], ["La", 0.156, 0.3042, 0.8192], ["O", 0.5219, 0.0444, 0.4696], ["La", 0.4806, 0.1494, 0.7744], ["La", 0.9438, 0.8624, 0.6321], ["O", 0.2472, 0.2427, 0.8838], ["La", 0.8639, 0.1903, 0.6309], ["La", 0.4554, 0.6089, 0.628]]}, "structure_after_r2scan": {"lattice_angstrom": [[10.88, 0.0, 0.0], [0.0, 10.88, 0.0], [0.0, 0.0, 31.623]], "sites_fractional": [["Si", 0.0236, 0.023, 0.428], ["Si", 0.2399, 0.219, 0.4312], ["Si", 0.9837, 0.483, 0.4271], ["Si", 0.268, 0.7759, 0.4345], ["Si", 0.4837, 0.9748, 0.4261], ["Si", 0.7784, 0.2711, 0.4299], ["Si", 0.5236, 0.516, 0.4312], ["Si", 0.7342, 0.7282, 0.4287], ["Si", 0.1328, 0.3713, 0.3896], ["Si", 0.3752, 0.1184, 0.3853], ["Si", 0.1285, 0.8748, 0.388], ["Si", 0.3725, 0.6245, 0.3917], ["Si", 0.6282, 0.3732, 0.3886], ["Si", 0.8792, 0.1279, 0.3863], ["Si", 0.6286, 0.8702, 0.3857], ["Si", 0.8756, 0.6232, 0.3856], ["Si", 0.0046, 0.2529, 0.3439], ["Si", 0.2488, 0.998, 0.3427], ["Si", 0.0014, 0.7515, 0.3445], ["Si", 0.2514, 0.5009, 0.3458], ["Si", 0.5007, 0.2499, 0.3448], ["Si", 0.7515, 0.0011, 0.3442], ["Si", 0.4973, 0.7457, 0.3446], ["Si", 0.7479, 0.4987, 0.3434], ["Si", 0.125, 0.125, 0.301], ["Si", 0.375, 0.375, 0.301], ["Si", 0.125, 0.625, 0.301], ["Si", 0.375, 0.875, 0.301], ["Si", 0.625, 0.125, 0.301], ["Si", 0.875, 0.375, 0.301], ["Si", 0.625, 0.625, 0.301], ["Si", 0.875, 0.875, 0.301], ["Si", 0.0, 0.0, 0.258], ["Si", 0.25, 0.25, 0.258], ["Si", 0.0, 0.5, 0.258], ["Si", 0.25, 0.75, 0.258], ["Si", 0.5, 0.0, 0.258], ["Si", 0.75, 0.25, 0.258], ["Si", 0.5, 0.5, 0.258], ["Si", 0.75, 0.75, 0.258], ["Si", 0.125, 0.375, 0.215], ["Si", 0.375, 0.125, 0.215], ["Si", 0.125, 0.875, 0.215], ["Si", 0.375, 0.625, 0.215], ["Si", 0.625, 0.375, 0.215], ["Si", 0.875, 0.125, 0.215], ["Si", 0.625, 0.875, 0.215], ["Si", 0.875, 0.625, 0.215], ["Si", 0.0, 0.25, 0.172], ["Si", 0.25, 0.0, 0.172], ["Si", 0.0, 0.75, 0.172], ["Si", 0.25, 0.5, 0.172], ["Si", 0.5, 0.25, 0.172], ["Si", 0.75, 0.0, 0.172], ["Si", 0.5, 0.75, 0.172], ["Si", 0.75, 0.5, 0.172], ["Si", 0.125, 0.125, 0.129], ["Si", 0.375, 0.375, 0.129], ["Si", 0.125, 0.625, 0.129], ["Si", 0.375, 0.875, 0.129], ["Si", 0.625, 0.125, 0.129], ["Si", 0.875, 0.375, 0.129], ["Si", 0.625, 0.625, 0.129], ["Si", 0.875, 0.875, 0.129], ["Si", 0.0001, 0.0007, 0.0862], ["Si", 0.2506, 0.2518, 0.0862], ["Si", 0.9991, 0.5022, 0.0852], ["Si", 0.248, 0.7509, 0.0849], ["Si", 0.4988, 0.0022, 0.0852], ["Si", 0.7473, 0.2515, 0.085], ["Si", 0.4979, 0.4998, 0.0864], ["Si", 0.7499, 0.7491, 0.0872], ["Si", 0.1286, 0.3802, 0.0431], ["Si", 0.3778, 0.1324, 0.0415], ["Si", 0.1229, 0.877, 0.0412], ["Si", 0.3717, 0.622, 0.0429], ["Si", 0.6181, 0.3747, 0.0416], ["Si", 0.8753, 0.1265, 0.0432], ["Si", 0.6231, 0.8708, 0.0448], ["Si", 0.8737, 0.6289, 0.0422], ["Si", 0.0229, 0.2359, 0.0026], ["Si", 0.2328, 0.0259, 0.0015], ["Si", 0.9719, 0.7774, 0.9984], ["Si", 0.2641, 0.4871, 0.997], ["Si", 0.4714, 0.2792, 0.995], ["Si", 0.7629, 0.9805, 0.0038], ["Si", 0.5166, 0.7274, 0.0021], ["Si", 0.7266, 0.521, 0.002], ["O", 0.9676, 0.972, 0.4723], ["O", 0.5, 0.8527, 0.538], ["O", 0.2135, 0.7641, 0.7882], ["O", 0.0265, 0.5462, 0.4711], ["O", 0.4321, 0.9433, 0.7853], ["O", 0.838, 0.6342, 0.8876], ["La", 0.4184, 0.0784, 0.5282], ["La", 0.8801, 0.8581, 0.8939], ["O", 0.866, 0.8815, 0.9841], ["La", 0.0541, 0.0933, 0.5381], ["O", 0.2355, 0.9869, 0.546], ["O", 0.654, 0.8466, 0.8952], ["La", 0.2394, 0.942, 0.8217], ["O", 0.9707, 0.3991, 0.6329], ["O", 0.9782, 0.2893, 0.9569], ["O", 0.6886, 0.0433, 0.9656], ["O", 0.1184, 0.5751, 0.7021], ["La", 0.0947, 0.1198, 0.9052], ["O", 0.9916, 0.6015, 0.5597], ["La", 0.4568, 0.3095, 0.8733], ["La", 0.749, 0.0013, 0.5003], ["O", 0.905, 0.2057, 0.7008], ["O", 0.3093, 0.2489, 0.475], ["Ca", 0.8276, 0.4869, 0.8358], ["La", 0.4208, 0.8472, 0.7206], ["La", 0.9915, 0.7514, 0.5093], ["O", 0.4355, 0.2882, 0.5582], ["La", 0.1098, 0.5915, 0.627], ["O", 0.7773, 0.7734, 0.4761], ["O", 0.3614, 0.8087, 0.8704], ["La", 0.6475, 0.3002, 0.5421], ["O", 0.2012, 0.5498, 0.9562], ["O", 0.2857, 0.9807, 0.9561], ["O", 0.4612, 0.3178, 0.7137], ["O", 0.1501, 0.7881, 0.6026], ["O", 0.1172, 0.3338, 0.7432], ["O", 0.8262, 0.9299, 0.8298], ["O", 0.9041, 0.9074, 0.5518], ["O", 0.0189, 0.7284, 0.9528], ["La", 0.6161, 0.8906, 0.819], ["La", 0.7809, 0.5441, 0.618], ["La", 0.9504, 0.4206, 0.7134], ["O", 0.74, 0.4943, 0.5427], ["O", 0.3658, 0.3818, 0.9831], ["O", 0.0389, 0.1349, 0.8324], ["La", 0.2429, 0.7757, 0.9279], ["O", 0.6382, 0.0802, 0.5523], ["Ca", 0.157, 0.29, 0.6207], ["O", 0.0501, 0.0855, 0.6128], ["O", 0.8753, 0.2216, 0.5509], ["O", 0.525, 0.055, 0.6984], ["O", 0.6769, 0.0966, 0.7786], ["O", 0.5229, 0.233, 0.9493], ["La", 0.95, 0.4156, 0.5287], ["La", 0.2564, 0.9679, 0.6299], ["O", 0.4246, 0.8043, 0.6432], ["La", 0.615, 0.6394, 0.9013], ["La", 0.1121, 0.1078, 0.7184], ["O", 0.4523, 0.5201, 0.8832], ["La", 0.5908, 0.6585, 0.524], ["O", 0.1244, 0.1264, 0.4453], ["O", 0.5931, 0.6615, 0.8217], ["O", 0.4904, 0.4758, 0.4793], ["O", 0.21, 0.7434, 0.4806], ["O", 0.9609, 0.9281, 0.7068], ["O", 0.673, 0.3205, 0.6161], ["Ca", 0.3033, 0.7849, 0.545], ["O", 0.7774, 0.4643, 0.958], ["La", 0.2968, 0.4504, 0.7213], ["O", 0.6479, 0.8204, 0.7418], ["La", 0.8248, 0.1433, 0.8306], ["O", 0.4321, 0.0547, 0.6043], ["O", 0.2219, 0.9119, 0.7017], ["O", 0.8832, 0.3765, 0.4442], ["La", 0.7561, 0.2422, 0.9354], ["O", 0.4262, 0.625, 0.7401], ["O", 0.7333, 0.2139, 0.474], ["La", 0.3147, 0.4188, 0.5239], ["O", 0.0113, 0.4245, 0.8629], ["O", 0.2554, 0.1701, 0.6658], ["O", 0.7659, 0.9965, 0.642], ["O", 0.2951, 0.4524, 0.6422], ["O", 0.6254, 0.6278, 0.441], ["La", 0.9849, 0.51, 0.9262], ["O", 0.7211, 0.3225, 0.87], ["La", 0.4747, 0.2275, 0.6491], ["La", 0.5107, 0.9879, 0.9236], ["O", 0.8751, 0.0936, 0.902], ["O", 0.1241, 0.1277, 0.9883], ["O", 0.1341, 0.3165, 0.5494], ["O", 0.6238, 0.6262, 0.9865], ["O", 0.5398, 0.0916, 0.8648], ["La", 0.7575, 0.9987, 0.7182], ["O", 0.6408, 0.6951, 0.5937], ["O", 0.2508, 0.1252, 0.7761], ["O", 0.4603, 0.7744, 0.9576], ["O", 0.922, 0.6768, 0.6494], ["O", 0.3993, 0.5983, 0.558], ["La", 0.3799, 0.6234, 0.8193], ["O", 0.8224, 0.495, 0.7654], ["O", 0.6372, 0.5583, 0.6721], ["O", 0.378, 0.8777, 0.4439], ["O", 0.3562, 0.4004, 0.806], ["Ca", 0.0894, 0.7687, 0.7295], ["La", 0.591, 0.9121, 0.6059], ["La", 0.6473, 0.6071, 0.7436], ["O", 0.108, 0.9077, 0.8897], ["La", 0.1601, 0.3046, 0.8169], ["O", 0.5483, 0.0339, 0.4669], ["La", 0.4696, 0.157, 0.7624], ["La", 0.9447, 0.8776, 0.628], ["O", 0.2658, 0.2183, 0.8769], ["La", 0.8497, 0.199, 0.6275], ["La", 0.4634, 0.6006, 0.6318]]}, "definitions": "The barrier for holes is the channel's valence edge less the insulator's, and that for electrons is the insulator's conduction edge less the channel's. By our own rule, the glass's valence edge passes over one filled level for every 20 anions, which in oxides usually puts it 0.2 to 0.7 eV under the highest, and with nitrogen can put it further. Its conduction edge passes over up to as many empty levels that are spread over fewer than ten atoms.", "run_times": ["r²SCAN and HSE06 on the channel's crystal in our DFT code (8 atoms): 26 s on 16 vCPUs (Intel Xeon).", "melt, quench and vibrations of the glass with PET-MAD, 6 runs (93 atoms): 1,670 to 1,795 s each on 4 vCPUs (AMD EPYC).", "r²SCAN relaxation of the glass in our DFT code, 6 runs (93 atoms): 299 to 1,258 s each on 16 vCPUs (AMD EPYC, Intel Xeon).", "levels of the glass in our DFT code, once with HSE06 and twice with dielectric-dependent PBE0, 6 runs (93 atoms): 325 to 815 s each on 16 vCPUs (AMD EPYC, Intel Xeon).", "melt and quench of the insulator on the channel with PET-MAD, 10 runs (202 atoms): 505 to 1,480 s each on 16 vCPUs (AMD EPYC, Intel Xeon).", "r²SCAN relaxation of the stack in our DFT code, 10 runs (202 atoms): 169 to 538 s each on 16 vCPUs (AMD EPYC, Intel Xeon)."]}